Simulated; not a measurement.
{"formula": "SrSn2F6", "space_group": "C2/c", "property": "relaxed structure and formation energy", "method": {"name": "r²SCAN", "program": "dft", "known_error": "On oxides and halides in our tests, it missed measured formation enthalpies by 0.07 eV per atom and volumes by 1% on average. Its competing phases and elements may have used any of our builds. Put on one zero, their energies agreed within 0.13 meV per atom in nine of ten, but about one magnetic run in fifty ended in another state."}, "notes": ["The values with spin–orbit coupling rest on a further run, with no atom moved. All the others leave it out.", "The hull is built from a list of measured and predicted phases of these elements, in the same method. Most of those were relaxed by a learned potential and then loosely by DFT, which in a few left the potential's cell as it was.", "A label such as F1 counts that element's sites, in the structure's order.", "The formation energy is relative to fcc Sr (ferromagnetic in r²SCAN, unlike the real metal; the moments lower that metal by about 8 meV per Sr atom), grey Sn and F₂ molecules.", "The gap of a halide in r²SCAN is typically 25 to 35% too narrow, by our tests."], "caution": "Some of these results are doubtful; see the notes after them.", "values": {"formation_energy_eV_per_atom": -3.014, "energy_above_hull_meV_per_atom": 18, "cohesive_energy_eV_per_atom": 4.52, "band_gap_eV": 3.89, "gap_is_direct": false, "least_direct_gap_eV": 3.99, "density_g_per_cm3": 4.85, "volume_Å3_per_atom": 16.71, "magnetic_order": "none", "formation_energy_with_spin_orbit_eV_per_atom": -3.008, "band_gap_with_spin_orbit_eV": 3.87, "least_direct_gap_with_spin_orbit_eV": 3.97, "dimensions_of_bonding": 3, "is_polar": false, "nearest_neighbours_Å": {"Sn–F": 2.08, "Sr–F": 2.45}, "neighbours": {"Sr": "10 F at 2.45 to 2.98 Å", "Sn": "4 F (2 at 2.08, 1 at 2.13 and 1 at 2.45 Å) [SnF₄, all to one side, with angles of 73 to 140°; 1 more F at 2.86 Å]", "F1": "1 Sn at 2.08 Å and 1 Sr at 2.45 Å", "F2": "1 Sn at 2.08 Å and 2 Sr at 2.49 and 2.69 Å", "F3": "2 Sn at 2.13 and 2.45 Å (133° apart) and 2 Sr at 2.84 and 2.98 Å"}, "shortest_distances_of_other_pairs_Å": {"Sn–Sn": 3.73, "Sr–Sn": 3.93}, "lowest_mixture_of_other_formulas": [{"formula": "SnF2", "space_group": "Pbcn", "share_of_atoms": 0.667, "formation_energy_eV_per_atom": -2.406, "structure_is_from": "our own calculations"}, {"formula": "SrF2", "space_group": "Fm-3m", "share_of_atoms": 0.333, "formation_energy_eV_per_atom": -4.24, "structure_is_from": "the Materials Project"}], "energy_above_that_mixture_meV_per_atom": 3}, "structure": {"cell": {"a": 11.547, "b": 7.908, "c": 7.944, "beta": 124}, "sites": [["Sr", "4e", 0, 0.1356, 0.25], ["Sn", "8f", 0.1671, 0.4114, 0.7657], ["F", "8f", 0.0831, 0.3567, 0.1267], ["F", "8f", 0.1326, 0.0115, 0.5976], ["F", "8f", 0.2048, 0.3942, 0.5327]], "relaxed_in": "r²SCAN", "before_relaxation": {"source": "a calculated one from the Alexandria database", "space_group": "C2/c", "cell": {"a": 11.723, "b": 8.206, "c": 8.027, "beta": 122.75}, "sites": [["Sr", "4e", 0, 0.1312, 0.25], ["Sn", "8f", 0.1703, 0.4251, 0.7704], ["F", "8f", 0.0807, 0.3507, 0.127], ["F", "8f", 0.1298, 0.0204, 0.6009], ["F", "8f", 0.2127, 0.4016, 0.5368]]}}, "notes_on_the_results": {"notes": ["DFT reaches this structure both by itself and after a learned potential has taken the relaxation's first steps. Its relaxation looked for no distortion of lower symmetry, except any that an order of spins or orbitals brings. A separate calculation of its harmonic phonons, in the same method, gave an imaginary mode. That may mean that the crystal would distort at 0 K. These values are for the structure as given.", "Through its 10 F, Sr shares edges with 4 Sr and 6 Sn, and corners with 2 Sn. Through its 4 F, Sn shares edges with 3 Sr, and corners with 1 Sr and 2 Sn (Sn–F–Sn 133°).", "The crystal lies 18 meV per atom above another structure of this formula, one built by analogy in space group P-1. That structure has a formation energy of −3.033 eV per atom and 17.9 Å³ per atom, and is listed with 18 atoms in its primitive cell. On its own mesh of k-points, that structure's gap is 3.8 eV in r²SCAN.", "The SnF₂ in the mixture lies 4 meV per atom below a measured form, which is in space group C2/c (COD 1523455).", "No moments survive from a start with parallel spins.", "The band gap is indirect, from a point near k = (0, 0.47, 0) to a point near k = (0, 0.64, 0.29). The least direct gap lies at a point near k = (0, 0.62, 0). Here k is in the reciprocal axes of the conventional cell."]}, "run_times": {"relaxation_and_ground_state": ["The learned potential PET-MAD, first guess at the structure, which DFT may not use (18 atoms): 21 s on 4 vCPUs (Intel Xeon).", "r²SCAN single point, 3 runs (18 atoms): from 10 s (24 k-points) to 22 s (32 k-points, spin-polarised) on 4 vCPUs (AMD EPYC), summing to 53 s.", "r²SCAN single point (18 atoms, 144 k-points): 14 s on 16 vCPUs (AMD EPYC).", "r²SCAN relaxation, 2 runs (18 atoms): 9 s (24 k-points, 6 steps) and 14 s (32 k-points, 8 steps) on 16 vCPUs (AMD EPYC).", "r²SCAN single point with band energies, 3 runs (18 atoms, 36 k-points): from 6 s (bands at 31 k-points) to 11 s (bands at 77 k-points) on 16 vCPUs (AMD EPYC), summing to 27 s.", "r²SCAN+SOC single point with band energies (18 atoms, 24 k-points, bands at 14 k-points): 16 s on 16 vCPUs (AMD EPYC).", "Together these used 26 vCPU-minutes."]}}